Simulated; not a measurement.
{"formula": "Y2Sc5", "space_group": "C2/m", "property": "altermagnetism and spin splitting", "method": {"name": "r²SCAN", "program": "dft", "known_error": "Its classing of a given order agreed with a second analysis for all 137 antiferromagnets in our tests, so it is as sure as the calculated order and structure."}, "notes": ["The remaining notes are on the crystal's structure and ground state.", "r²SCAN can give a metal moments that are too large, or that the real one lacks, and can choose the wrong order."], "values": {"is_altermagnet": false, "largest_spin_moment_within_a_sphere_μB": 0.69}, "structure": {"cell": {"a": 10.675, "b": 4.89, "c": 7.494, "beta": 97.74}, "sites": [["Y", "4i", 0.4298, 0, 0.28], ["Sc", "2a", 0, 0, 0], ["Sc", "4i", 0.1478, 0, 0.4271], ["Sc", "4i", 0.2872, 0, 0.8541]], "relaxed_in": "r²SCAN", "starting_structure": "a calculated one from the Alexandria database"}, "ground_state": {"method": "r²SCAN", "program": "dft", "energy_above_hull_meV_per_atom": 94, "magnetic_order": "antiferromagnetic"}, "notes_on_the_results": {"notes": ["In the calculated order, spins are parallel out to 3.37 Å, and opposed in all of the Sc1–Sc3 pairs at 3.39 Å and in none at 3.42 Å. An element's sites are numbered as they come in the structure. The real crystal's pattern can be another.", "It isn't an altermagnet, since a translation takes one spin's atoms to the other's, which makes the two spins' bands the same at every k-point. None of the orders that were searched is one."]}}